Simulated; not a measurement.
{"formula": "CaMg2Bi2", "space_group": "P-3m1", "property": "relaxed structure and ground state", "method": {"name": "r²SCAN-L", "program": "VASP 6.6.1", "in_general": "The crystal is relaxed with density functional theory in VASP, a plane-wave PAW code, using r²SCAN-L, a meta-GGA functional that takes the density's Laplacian in place of the orbitals' kinetic energy, with spin. DFT starts from a learned potential's guess (PET-MAD or PET-OMat) where that lies near the starting structure, and from the starting structure too where the guess goes far. A few collinear magnetic orders are tried wherever a moment survives, and the relaxation keeps the starting symmetry unless such an order lowers it. All this is at 0 K, for perfectly ordered crystals, without zero-point energy, spin–orbit coupling, a Hubbard U or long-range dispersion forces. VASP gives the energies, forces and stresses, and our own optimiser moves the atoms and the cell, with the stress corrected for the finite cutoff. With moments it converges badly in VASP at these settings. In our tests on 16 small magnets a tenth of its runs failed, and only four crystals had a result after four or more hours on 16 CPUs. Four elements that it doesn't take here converged in it to energies that seem too low by over 0.1 eV per atom, and a compound could do the same.", "caveats": ["Spin–orbit coupling, which is left out, may narrow or close this gap. In our tests on 266 insulators with bismuth, pooled over methods from PBE and r²SCAN to hybrids and G₀W₀, it took 0.45 eV off the gap in the median, and up to 1.7.", "In our tests this functional took one or more elements, which it isn't run on, to energies that seem too low by over 0.1 eV per atom. A compound could do the same."]}, "values": {"volume_Å3_per_atom": 29.9, "density_g_per_cm3": 5.63, "formation_energy_eV_per_atom": -0.625, "band_gap_eV": 1.02, "least_direct_gap_eV": 1.03, "magnetic_order": "none"}, "structure": {"cell": {"a": 4.743, "c": 7.676}, "sites": [["Ca", "1a", 0, 0, 0], ["Mg", "2d", "1/3", "2/3", 0.3728], ["Bi", "2d", "1/3", "2/3", 0.7587]], "relaxed_in": "r²SCAN-L", "starting_structure": "a measured one from the Crystallography Open Database", "before_relaxation": {"space_group": "P-3m1", "cell": {"a": 4.724, "c": 7.651}, "sites": [["Ca", "1a", 0, 0, 0], ["Mg", "2d", "1/3", "2/3", 0.3699], ["Bi", "2d", "1/3", "2/3", 0.7587]]}}, "measured": ["Measured at 173 K: a = 4.724 Å and c = 7.651 Å (May et al., Inorganic Chemistry, 2011; COD 4326718). The relaxed volume is 1.1% larger. In the measured cell, the relaxed fractional coordinates put every atom within 0.03 Å of its measured place."], "notes_on_the_results": {"notes": ["Relaxed CaMg₂Bi₂: space group P-3m1, 5 atoms in the primitive cell, 29.90 Å³ per atom, 5.63 g/cm³", "Neighbours: Ca has 6 Bi at 3.31 Å [octahedron]. Mg has 4 Bi (3 at 2.92 and 1 at 2.96 Å) and 3 Mg at 3.36 Å. Bi has 4 Mg (3 at 2.92 and 1 at 2.96 Å) and 3 Ca at 3.31 Å. The shortest Ca–Mg distance is 3.96 Å.", "Formation energy: −0.625 eV per atom, from fcc Ca (space group Fm-3m), hcp Mg (space group P6_3/mmc) and rhombohedral Bi (space group R-3m).", "Magnetism: no moments survive from a start with parallel spins.", "Band gap (r²SCAN-L): 1.02 eV, indirect, from Γ to M. The least direct gap is 1.03 eV, at Γ. Spin–orbit coupling, which is left out, may narrow or close this gap. In our tests on 266 insulators with bismuth, pooled over methods from PBE and r²SCAN to hybrids and G₀W₀, it took 0.45 eV off the gap in the median, and up to 1.7."]}, "run_times": {"this_calculation": ["VASP, r²SCAN-L single point, 2 runs (5 atoms): 9.3 min (36 k-points, spin-polarised, light settings) and 12 min (196 k-points) on 4 vCPUs (AMD EPYC).", "The learned potential PET-OMat, finite-difference Hessian to precondition DFT's relaxation (5 atoms): 11 s on 4 vCPUs (AMD EPYC).", "VASP, r²SCAN-L relaxation (5 atoms, 75 k-points, 3 steps): 13 min on 16 vCPUs (AMD EPYC).", "VASP, r²SCAN-L single point with band energies (5 atoms, 75 k-points, bands at 93 k-points): 18 min on 4 vCPUs (AMD EPYC).", "Together these used 6.1 vCPU-hours."]}}